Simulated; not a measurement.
{"formula": "PbBi2Nb2O9", "space_group": "I4/mmm", "property": "effective masses", "method": {"name": "r²SCAN without spin–orbit coupling or phonons, as the bare bands' conductivity masses, averaged over each edge's carriers at 300 K", "program": "The DFT code and BoltzTraP2 26.3.1", "known_error": "In our tests against HSE06 with spin–orbit coupling, r²SCAN's mean masses were 8% off for the electrons of 12 semiconductors and 13% off for the holes of nine, which were mostly too light."}, "notes": ["A carrier's mass is the harmonic mean over directions.", "The distance to the next band is the least at one k-point, among the states within 0.1 eV of the edge.", "Spin–orbit coupling on its heavy atoms can change the masses markedly.", "Values are capped at 50 mₑ. A heavier mass is only rough, and the interpolation's noise can make it far too light.", "Coordinates of k are in the reciprocal axes of the conventional cell.", "The remaining notes are on the crystal's structure and ground state.", "A real form can lie above another if it is made at high pressure or temperature. DFT can also misrank two forms, as r²SCAN puts rutile above anatase, and hcp Co above bcc.", "The gap in r²SCAN is typically 20 to 30% too narrow, by our tests."], "caution": "Some of these results are doubtful; see the notes after them.", "structure": {"cell": {"a": 3.917, "c": 24.678}, "sites": [["Pb", "2a", 0, 0, 0], ["Bi", "4e", 0, 0, 0.2007], ["Nb", "4e", 0, 0, 0.4119], ["O", "2b", 0, 0, 0.5], ["O", "4d", 0, 0.5, 0.25], ["O", "4e", 0, 0, 0.3363], ["O", "8g", 0, 0.5, 0.0803]], "relaxed_in": "r²SCAN", "starting_structure": "a calculated one from the Materials Project"}, "values": {"electron_mass_mₑ": 0.48, "electron_masses_by_direction_mₑ": {"in the ab plane": 0.32, "along c": "over 50"}, "electron_density_of_states_mass_mₑ": 1.6, "effective_density_of_conduction_states_at_300_K_per_cm3": 5.3e+19, "conduction_bottom_at": "Γ", "distance_to_the_next_conduction_band_eV": 0.0, "hole_mass_mₑ": 0.88, "hole_masses_by_direction_mₑ": {"in the ab plane": 0.58, "along c": "over 50"}, "hole_density_of_states_mass_mₑ": 2.5, "effective_density_of_valence_states_at_300_K_per_cm3": 9.8e+19, "valence_top_at": "zone-boundary point k = (0.5, 0, 0.5)", "distance_to_the_next_valence_band_eV": 0.66}, "ground_state": {"method": "r²SCAN", "program": "dft", "energy_above_hull_meV_per_atom": 29, "magnetic_order": "none"}, "notes_on_the_results": {"notes": ["Electrons, whose edge lies at Γ: 0.32 mₑ in the ab plane and over 100000 along c, with a harmonic mean of 0.48. Their density-of-states mass, with all bands and valleys, is 1.64 mₑ. Two bands meet at the edge.", "Holes, whose edge lies at the zone-boundary point k = (0.5, 0, 0.5): 0.58 mₑ in the ab plane and 2800 along c, with a harmonic mean of 0.88. Their density-of-states mass, with all bands and valleys, is 2.48 mₑ. At the edge's own wavevector, the next band lies 0.74 eV lower. Among the states within 0.1 eV of the edge, that vertical distance falls to about 0.66 eV.", "With spin–orbit coupling the conduction bottom is at a point near k = (0, 0, 0.29), so the electrons' masses may differ from these.", "The remaining notes are on the crystal's structure and ground state.", "Another structure of this formula, one from the Materials Project in space group Cmc2_1, lies 29 meV per atom below the crystal."]}, "run_times": {"this_property": ["r²SCAN single point with band energies, 2 runs (14 atoms, 49 k-points): 11 s (bands at 1 k-point) and 16 s (bands at 40 k-points) on 4 vCPUs (AMD EPYC).", "r²SCAN single point with band energies, 5 runs (14 atoms, 49 k-points): from 9 s (bands at 101 k-points) to 20 s (bands at 320 k-points) on 16 vCPUs (AMD EPYC), summing to 77 s.", "BoltzTraP2, band interpolation and Boltzmann transport (14 atoms, 4 bands, 433 irreducible k-points): 13 s on 4 vCPUs (AMD EPYC).", "Together these used 23 vCPU-minutes."]}}